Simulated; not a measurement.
{"formula": "SrCaMg2F8", "space_group": "I-4", "property": "point defect", "of": {"defect": "Ca on Mg's site", "site": ["Mg", "2d", 0, 0.5, 0.75]}, "method": {"name": "r²SCAN supercell at one k-point, searched from several starting structures in PBEsol, corrected for its size, and set against HSE06's band edges", "program": "VASP 6.6.1, with our DFT code for the band edges and the permittivity, and pydefect 0.10.1 for the correction"}, "notes": ["An electron that might trap itself beside it wasn't sought.", "The remaining notes are on the crystal's structure and ground state.", "The gap of a halide in r²SCAN is typically 25 to 35% too narrow, by our tests."], "caution": "Some of these results are doubtful; see the notes after them.", "structure": {"cell": {"a": 5.33, "c": 11.206}, "sites": [["Sr", "2a", 0, 0, 0], ["Ca", "2c", 0, 0.5, 0.25], ["Mg", "2b", 0, 0, 0.5], ["Mg", "2d", 0, 0.5, 0.75], ["F", "8g", 0.165, 0.252, 0.4089], ["F", "8g", 0.1827, 0.749, 0.8346]], "relaxed_in": "r²SCAN", "starting_structure": "a calculated one from the Alexandria database"}, "values": {"stable_charges": null, "transition_levels": null, "formation_energy_with_fermi_level_at_valence_band_top_eV": null, "formation_energy_with_fermi_level_in_mid_gap_eV": null}, "ground_state": {"method": "r²SCAN", "program": "our DFT code", "energy_above_hull_meV_per_atom": 67, "magnetic_order": "none"}, "notes_on_the_results": {"notes": ["Charges from +2 to −2 were calculated, in a supercell of 60 atoms whose images lie 10.1 Å apart. There, at one mean-value k-point, away from Γ, VASP relaxed 13 defect structures with PBEsol, and then, with r²SCAN, the best at each charge that the defect held. A relaxation stops, often at its first step in the second functional, once it is predicted to gain under 4 meV more in the first or 8 meV in the second, and that gain is counted. One that runs out of steps may have up to 50 meV left. The size correction (after Kumagai and Oba) uses a static permittivity of 10.6 to 13.9 by axis. Of two sites it is on the one that is lowest at a charge of 0, by 0.13 eV in PBEsol. Its other charges were started only there, and on another site its levels may differ.", "The band edges are HSE06's, by our DFT code, 9.2 eV apart. Aligned by the mean electrostatic potential, HSE06's valence-band top lies 1.07 eV below r²SCAN's, and its conduction-band bottom 0.33 eV above r²SCAN's, whose gap is 7.75 eV with the supercell's settings. Unless it is said below, a deep level stays put while those edges move, so its depth changes by that edge's shift.", "The defect's levels aren't settled, since at a charge of +2, +1, 0, −1 and −2 the whole cell rearranged. Started from the same rearrangement, the perfect supercell gains nothing that matters in PBEsol, so the rearrangement is the defect's own, and reaches too far for this cell.", "These further numbers aren't settled. States at a charge of +2 and 0 aren't counted, since the whole cell rearranged. If they are counted, then by r²SCAN's own states, at +2 and 0, (+2/0) lies 0.64 eV above the valence-band top. The formation energy in mid-gap is then −0.02 eV, under the conditions of growth that favour the defect most."], "on_the_method": {"known_error": "This sort of defect wasn't checked systematically, but donors' levels deeper than 0.1 eV were 0.4 eV from measured ones on average, and anion vacancies' 0.6 eV; formation energies were 0.5 eV off for Schottky and Frenkel pairs, nearly all in halides, and a like calculation of neutral oxygen vacancies was 0.8 eV off."}}, "run_times": {"this_property": ["Our DFT code, r²SCAN single point (12 atoms, 75 k-points): 9 s on 4 vCPUs (Intel Xeon).", "Our DFT code, HSE06 single point with band energies (12 atoms, 32 k-points, bands at 1 k-point): 19 s on 16 vCPUs (AMD EPYC).", "Our DFT code, r²SCAN single point with band energies (12 atoms, 128 k-points, bands at 4 k-points): 15 s on 4 vCPUs (Intel Xeon).", "Our DFT code, r²SCAN DFPT Γ-point phonons, permittivity and Born charges with their ground state (12 atoms, 75 k-points, further k-points of its own for the field's response): 37 s on 16 vCPUs (Intel Xeon).", "pydefect, finite-size charge corrections, 11 runs: 1 to 3 s each on 4 vCPUs (AMD EPYC), summing to 23 s.", "Its runs, timed or not, include those on the perfect crystal, and any on an element, but not those behind its hull of competing phases."]}}